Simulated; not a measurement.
{"formula": "Ba2TeS", "space_group": "Pmmn", "property": "effective masses", "method": {"name": "r²SCAN+rVV10 without spin–orbit coupling or phonons, as the bare bands' conductivity masses, averaged over each edge's carriers at 300 K", "program": "The DFT code and BoltzTraP2 26.3.1", "known_error": "In our tests against HSE06 with spin–orbit coupling, r²SCAN's mean masses were 8% off for the electrons of 12 semiconductors and 13% off for the holes of nine, which were mostly too light."}, "notes": ["A carrier's mass is the harmonic mean over directions.", "The distance to the next band is the least at one k-point, among the states within 0.1 eV of the edge.", "Spin–orbit coupling on its heavy atoms can change the masses markedly.", "Coordinates of k are in the reciprocal axes of the conventional cell.", "The remaining notes are on the crystal's structure and ground state.", "The gap in r²SCAN+rVV10 is typically 20 to 30% too narrow, by our tests.", "With spin–orbit coupling a gap in r²SCAN+rVV10 is usually too narrow, so it needn't be nearer the real one than the gap without."], "caution": "The crystal's structure or ground state is in some doubt; see the notes after the results.", "values": {"electron_mass_mₑ": 0.44, "electron_masses_by_direction_mₑ": {"along b": 0.34, "along a": 0.46, "along c": 0.56}, "electron_density_of_states_mass_mₑ": 0.84, "effective_density_of_conduction_states_at_300_K_per_cm3": 1.9e+19, "conduction_bottom_at": "zone-boundary point k = (0.5, 0, 0)", "distance_to_the_next_conduction_band_eV": 0.0, "hole_mass_mₑ": 0.7, "hole_masses_by_direction_mₑ": {"along a": 0.46, "along b": 0.8, "along c": 1.1}, "hole_density_of_states_mass_mₑ": 0.89, "effective_density_of_valence_states_at_300_K_per_cm3": 2.1e+19, "valence_top_at": "Γ", "distance_to_the_next_valence_band_eV": 0.0}, "structure": {"origin_choice": 2, "cell": {"a": 4.695, "b": 6.762, "c": 9.523}, "sites": [["Ba", "2a", 0.25, 0.25, 0.1067], ["Ba", "2a", 0.25, 0.25, 0.6462], ["Te", "2b", 0.25, 0.75, 0.6264], ["S", "2b", 0.25, 0.75, 0.1186]], "relaxed_in": "r²SCAN+rVV10", "starting_structure": "a calculated one from the Open Quantum Materials Database"}, "ground_state": {"method": "r²SCAN+rVV10", "program": "dft", "energy_above_hull_meV_per_atom": 40, "magnetic_order": "none"}, "notes_on_the_results": {"notes": ["Two bands meet at the conduction bottom, to within 5 meV.", "The remaining notes are on the crystal's structure and ground state.", "Another structure of this formula, one from Alexandria in space group R-3m, lies 9 meV per atom below the crystal."]}, "run_times": {"this_property": ["r²SCAN+rVV10 single point with band energies, 2 runs (8 atoms, 36 k-points): 9 s (bands at 1 k-point) and 15 s (bands at 42 k-points) on 4 vCPUs (AMD EPYC).", "r²SCAN+rVV10 single point with band energies, 5 runs (8 atoms, 36 k-points): from 7 s (bands at 249 k-points) to 20 s (bands at 320 k-points) on 16 vCPUs (AMD EPYC), summing to 57 s.", "BoltzTraP2, band interpolation and Boltzmann transport (8 atoms, 6 bands, 693 irreducible k-points): 21 s on 4 vCPUs (AMD EPYC).", "Together these used 18 vCPU-minutes."]}}